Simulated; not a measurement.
{"conductor": "Al3Sc (L12)", "boundary": "Σ5 (001) twist boundary", "disorientation_deg": 36.9, "series": ["The resistance of grain boundaries in Al3Sc (L12): twist on (001)", "The resistance of the Σ5 (001) twist boundary in cubic conductors"], "method": "Landauer transmission at zero bias between two semi-infinite perfect crystals, from plane-wave PAW DFT in our DFT code, in r²SCAN, PBEsol and LAK (the meta-GGA of Lebeda, Aschebrock and Kümmel), all on one structure. The junction's potential comes from a slab of 240 atoms, with about 15 Å or more of each crystal, k-points that span 57 Å or more, Fermi–Dirac occupations at 300 K and no search for lower electronic states. Each crystal's potential comes from a bulk run of its own. The plane waves fade out smoothly around 330 eV in r²SCAN, 300 eV in PBEsol and 570 eV in LAK. The conductance per area, G, is averaged over the electrons' energies at 300 K, with the atoms at rest, and is summed over 663 inequivalent k-points in r²SCAN, which the program refined. With G₁ and G₂ the perfect crystals' ballistic conductances, the specific resistance is 1/G − (1/G₁ + 1/G₂)/2, a formula that takes the arriving electrons' directions to be randomised. 1 fΩ m² is 10⁻¹⁵ Ω m². In r²SCAN, PBEsol and LAK we left out the program's second self-consistent run, at 300 K and on refined k-points.", "structure_found_by": "The clean boundary is flat, ordered and at 0 K. 8,237 trials on interatomic potentials, ranked by the learned potential PET-MAD, proposed its forms, at the crystal's own composition. r²SCAN relaxed the best in a periodic bicrystal, whose boundaries are about 13 Å apart, and this is the lowest that ended soundly, or the simplest that ties with it. It was then set between two perfect crystals at r²SCAN's lattice, which were held at the offset of that bicrystal's grains, and r²SCAN relaxed the 19 Å between them again, in a slab with about 7 Å or more of each.", "tests": "On 15 ordered grain boundaries in 11 conductors, 25 Å of each crystal in the slab changed the resistance by at most 0.5%. Relaxing a region about 10 Å thicker around each of those boundaries changed its resistance by at most 2%. As a second code, SIESTA with TBtrans repeated 200 of our smaller ordered boundaries in PBEsol, on the same structures and by the same formula. Of those, 95 had a guest, and 183 were drawn at random. It gave no result on 2 more. Our DFT code's whole resistance differed from SIESTA's by a median 1.3%, and by at most 20%.", "lab_check": "We found no usable measurement of the resistance of a boundary or fault in such a compound. On elemental metals' clean boundaries this method missed its lab check, as in earlier studies, since real polycrystals resisted up to several times as much.", "results": {"r²SCAN": {"specific_resistance_fOhm_m2": 1.8, "conductance_per_fOhm_m2": 0.2842, "perfect_crystal's_ballistic_conductance_per_fOhm_m2": 0.58, "percent_of_channels_reflected": 51.0, "percent_that_must_reflect_for_want_of_a_channel_at_the_same_wavevector_of_this_cell": 5.0, "program's_estimate_of_the_k_sum's_error_in_the_conductance_percent": 0.7}, "PBEsol": {"specific_resistance_fOhm_m2": 1.74, "conductance_per_fOhm_m2": 0.2886, "perfect_crystal's_ballistic_conductance_per_fOhm_m2": 0.581, "percent_of_channels_reflected": 50.4, "percent_that_must_reflect_for_want_of_a_channel_at_the_same_wavevector_of_this_cell": 5.0, "program's_estimate_of_the_k_sum's_error_in_the_conductance_percent": 0.8}, "LAK": {"specific_resistance_fOhm_m2": 1.83, "conductance_per_fOhm_m2": 0.2814, "perfect_crystal's_ballistic_conductance_per_fOhm_m2": 0.579, "percent_of_channels_reflected": 51.4, "percent_that_must_reflect_for_want_of_a_channel_at_the_same_wavevector_of_this_cell": 6.0, "program's_estimate_of_the_k_sum's_error_in_the_conductance_percent": 0.7}}, "range_across_methods_as_percent_of_their_mean": 4.6, "resistivity_that_one_such_boundary_across_a_line_every_10_nm_would_add_uOhm_cm": {"r²SCAN": 18.0, "PBEsol": 17.4, "LAK": 18.3}, "copper_calculated_likewise": {"boundary": "Σ5 (210)[001] symmetric tilt boundary", "specific_resistance_fOhm_m2": {"r²SCAN": 0.142, "PBEsol": 0.14, "LAK": 0.146}, "this_boundary's_over_that": {"r²SCAN": 13, "PBEsol": 12, "LAK": 13}}, "the_boundary": {"about": "In r²SCAN, for the clean boundary in the periodic bicrystal. A bond joins unlike atoms within 3.61 Å. An atom is disturbed if its neighbours lie, as a root mean square, over a tenth of the shortest bond from their places in either grain.", "lattice_constants_A": [4.087, 4.087, 4.087], "energy_J_m2": 0.87, "excess_volume_A3_per_A2": 0.35, "repeat's_area_A2": 83.5, "the_boundary's_plane_is": "no mirror or glide plane", "disturbed_atoms_per_nm2": 33.5, "net_bonds_missing_per_nm2": 0.0, "shortest_distances_A": {"bicrystal": {"Al–Al": 2.59, "Al–Sc": 2.82, "Sc–Sc": 3.96}, "bulk": {"Al–Al": 2.89, "Al–Sc": 2.89, "Sc–Sc": 4.09}}}, "its_electrons": {"method": "r²SCAN", "percent_reflected_at_0.15_eV_below_the_Fermi_level_at_it_and_0.15_eV_above": [51, 51, 51]}, "structure": {"repeat_in_the_plane_A": [[6.4615, -6.4615, 0.0], [6.4615, 6.4615, 0.0]], "lower_crystal": {"fills_the_heights_below_A": 3.245, "vectors_A": [[3.8769, -1.2923, 0.0], [1.2923, 3.8769, 0.0], [0.0, 0.0, 4.0866]], "atoms_A": [["Sc", 5.815, -1.938, 6.31], ["Al", 6.461, 0.0, 8.353], ["Al", 7.754, -2.585, 8.353], ["Al", 8.4, -0.646, 6.31]]}, "atoms_between_A": [["Al", 6.46, 0.003, 4.274], ["Al", 7.751, -2.585, 4.274], ["Al", 7.754, 3.876, 4.274], ["Al", 9.047, 1.294, 4.274], ["Al", 2.582, 1.294, 4.273], ["Al", 3.877, -1.29, 4.273], ["Al", 10.339, -1.294, 4.274], ["Al", 5.169, 2.585, 4.276], ["Al", 5.169, -3.876, 4.276], ["Al", -0.001, -0.001, 4.274], ["Al", 8.4, -0.644, 6.313], ["Sc", 1.938, -0.647, 6.325], ["Sc", 5.821, -1.93, 6.329], ["Al", 5.811, 4.52, 6.326], ["Al", 3.233, -3.233, 6.325], ["Sc", 3.223, 3.24, 6.326], ["Al", 7.103, -4.519, 6.326], ["Sc", 10.975, 0.641, 6.326], ["Sc", 7.114, 1.933, 6.329], ["Al", 4.525, 0.651, 6.324], ["Al", 12.902, 0.0, 8.352], ["Al", 2.584, 1.309, 8.352], ["Al", 7.753, 3.863, 8.357], ["Al", 3.888, -1.291, 8.358], ["Al", 5.165, 2.585, 8.364], ["Al", 5.163, -3.876, 8.363], ["Al", 7.752, -2.549, 8.407], ["Al", 6.492, 0.008, 8.411], ["Al", 10.306, -1.294, 8.416], ["Al", 9.054, 1.265, 8.419], ["Al", 7.061, -4.466, 10.236], ["Al", 5.758, 4.474, 10.255], ["Al", 4.574, 0.692, 10.264], ["Al", 3.279, -3.281, 10.28], ["Sc", 1.928, -0.639, 10.355], ["Al", 8.4, -0.641, 10.486], ["Sc", 5.734, -1.879, 10.5], ["Sc", 7.162, 2.029, 10.516], ["Sc", 3.165, 3.14, 10.523], ["Sc", 11.084, 0.588, 10.539], ["Al", 6.571, 0.06, 12.583], ["Al", 7.681, -2.445, 12.591], ["Al", 9.093, 1.172, 12.593], ["Al", 10.191, -1.352, 12.601], ["Al", 5.161, 2.595, 12.616], ["Al", 1.181, 1.187, 12.63], ["Al", 5.137, -3.836, 12.617], ["Al", 6.555, 5.131, 12.639], ["Al", 3.711, 0.091, 12.641], ["Al", 2.603, -2.434, 12.649], ["Sc", 3.123, 2.075, 14.7], ["Sc", 12.135, 0.619, 14.709], ["Sc", 4.561, -1.844, 14.725], ["Sc", 7.12, 3.188, 14.734], ["Al", 1.893, -0.606, 14.746], ["Sc", 8.36, -0.616, 14.882], ["Al", 5.716, 0.732, 14.951], ["Al", 7.009, -3.249, 14.971], ["Al", 9.688, 2.03, 14.972], ["Al", 4.531, 4.514, 14.994], ["Al", 3.799, 0.047, 16.816], ["Al", 7.702, -5.162, 16.816], ["Al", 2.542, -2.513, 16.824], ["Al", 6.448, 5.207, 16.826], ["Al", 5.121, -3.842, 16.87], ["Al", 5.121, 2.617, 16.871], ["Al", 7.705, 1.343, 16.876], ["Al", 6.398, -1.255, 16.875], ["Al", 8.998, -2.567, 16.881], ["Al", 10.308, 0.039, 16.882], ["Sc", 4.468, -1.892, 18.905], ["Sc", 7.067, 3.276, 18.906], ["Al", 10.939, -1.905, 18.905], ["Al", 7.055, -3.197, 18.905], ["Al", 1.891, -0.607, 18.918], ["Sc", 8.35, -0.608, 18.908], ["Al", 9.648, 1.98, 18.906], ["Al", 5.763, 0.688, 18.907], ["Sc", 3.176, 1.968, 18.908], ["Sc", 5.776, -5.784, 18.909], ["Al", 3.828, 0.04, 20.958], ["Al", 6.412, -1.253, 20.957], ["Al", 8.997, -2.547, 20.957], ["Al", 5.121, 2.623, 20.955], ["Al", 7.706, 1.332, 20.957], ["Al", 10.29, 0.038, 20.957], ["Al", 6.413, 5.206, 20.958], ["Al", 2.538, -2.545, 20.957], ["Al", 5.12, -3.838, 20.955], ["Al", 7.703, -5.131, 20.958]], "upper_crystal": {"fills_the_heights_above_A": 21.985, "vectors_A": [[3.8769, 1.2923, 0.0], [-1.2923, 3.8769, 0.0], [0.0, 0.0, 4.0866]], "atoms_A": [["Sc", 4.474, -1.899, 18.92], ["Al", 3.827, 0.039, 20.963], ["Al", 6.412, -1.253, 20.963], ["Al", 5.766, 0.685, 18.92]]}}, "run_times": ["r²SCAN relaxation between two leads, in our DFT code (160 atoms): 69 s on 32 vCPUs (AMD EPYC).", "r²SCAN transmission in our DFT code (240 atoms): 252 s on one H100.", "PBEsol transmission in our DFT code (240 atoms): 209 s on one H100.", "LAK transmission in our DFT code (240 atoms): 448 s on one H100."]}